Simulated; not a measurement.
{"material": "amorphous SiO₂/largely crystalline HfO₂ with an oxide layer of 50% Ca and 50% Mg, at 10.9×10¹⁴ cations/cm²", "family": "thinner and thicker dipole layers between amorphous silica and largely crystalline hafnia", "design": {"dopant": "Ca", "codopant": "Mg", "share": 50, "cations": 12}, "added_cations_1e14_per_cm2": {"Ca": 5.44, "Mg": 5.44}, "method": "Learned potentials made this structure. NEP89 quenched the two films, and PET-MAD relaxed them, and then, with every mass set to 25 u, melted the middle of the stack at 5000 K, held it at 3200 K for 4.5 ps, cooled it to 1400 K in 9 ps and then to 100 K, and relaxed it. r²SCAN at 500 eV (PAW, Γ point, dipole correction) then relaxed it for up to 12 steps, towards 0.12 eV/Å. Atoms tagged 0 stayed where the potentials put them, and those tagged 2 moved as one body. The undoped stacks' and crystalline oxides' values were calculated beforehand in the DFT code, with the same PAW files. A threshold shift is the vacuum step of a blank, which is the same stack with a layer of HfO₂, less this stack's. The blank's layer has as many cations as this one. What HSE06 adds to the blank is taken from a blank with eight. No cell was tested for whether bonds still join the silica to the hafnia.", "check_against_measurements": "At this dose the method failed its check. With La, Al and Y, mean shifts from the blank were 0.37 V off, where predicting no shift gives 0.29, though the three came out in the measured order. From the stack with no layer, which wasn't the check's zero, they were 0.20 V off. The measured values were interpolated or scaled from other doses, and the other elements and quantities are unchecked at this one. No measured shift was compared for Ca. Measured with Mg alone, in other stacks: −0.2 V (Ritzenthaler et al., ICICDT 2015) and −0.5 V (Sato et al., VLSI Symposium 2008), both at unknown doses.", "limits": "There is no silicon channel, gate metal or fixed charge, and the layer was put at the interface by hand. The potentials have no explicit long-range electrostatics. PET-MAD's energies favour large dipoles more than r²SCAN's do, so it probably exaggerates differences between layers. The slab's free faces can set its gap. The melt's height is fixed by an assumed volume for each oxide, which the added thickness mostly repeats.", "note": "This is one small glass. Its step scatters from glass to glass by 0.6 to 1.2 V, depending on the layer, so only the mean of many is a prediction. A state's shares are as the DFT code divides it among the atoms, and another division would give other shares.", "zero_of_the_shifts": "The blank only adds HfO₂ to HfO₂, which should shift nothing, yet its vacuum step lies 0.41 ± 0.05 V from that of the stack with no layer, for an unknown cause. So the zero of these shifts is unsure by about that much, and those from the blank were mostly more negative than the measured ones.", "threshold_shift_of_all_cells_V": {"mean": -1.0, "standard_error": 0.08, "cells": 127, "mean_from_the_stack_with_no_layer": -0.579}, "r2SCAN": {"vacuum_step_hafnia_less_silica_eV": -0.795, "slab_gap_eV": 3.824, "highest_filled_state_shares": {"O": 0.93, "Si": 0.01, "Hf": 0.02, "Mg": 0.02, "Ca": 0.02}, "lowest_empty_state_shares": {"O": 0.62, "Si": 0.16, "Hf": 0.03, "Mg": 0.15, "Ca": 0.05}, "threshold_shift_V": -1.196, "largest_force_left_eV_per_angstrom": 0.205, "dopants": {"Ca": {"effective_coordination_number": 4.74, "oxygen_bond_angstrom": 2.329, "share_of_its_oxygens_on_Si": 0.68, "share_of_its_oxygens_on_Hf": 0.48}, "Mg": {"effective_coordination_number": 3.91, "oxygen_bond_angstrom": 1.989, "share_of_its_oxygens_on_Si": 0.7, "share_of_its_oxygens_on_Hf": 0.45}}, "Si_O_Si_bridges": 36, "oxygens_on_one_Si": 25, "O_O_bonds": 0}, "structure_from_the_learned_potentials": {"cell_angstrom": [10.5, 10.5, 30.0], "elements": "O O Si O Si Si Si O O O O Si O O O O O O O Si O Si O Si O Si Si O O Si O Si O O O O O Si O O Si O Si Si O O Si O O O O Si Si O O O Si O Si O O O O O O O O Si O Si Si O Hf O O Hf O Hf O O Hf O Hf O O O O O Hf Hf O O Hf O O O O Hf O O Hf O O O O O O O Hf Hf O O O O Hf O Hf O Hf Hf O O Hf Hf Hf O O Hf O O Hf O Hf O O O O Hf O Hf O O O O O O O Mg O Ca Mg O Mg O O Mg Ca O Ca O Ca O Mg O Ca Mg O Ca", "tags": "011100011011011010010101011011011011110001000101111110110001100010011101221111111222212112211211212112111122122121222221122211212222211122112121111111111111111111111111", "positions_angstrom": [[1.367, 3.552, 9.28], [3.447, 4.353, 11.247], [6.841, 4.933, 9.848], [8.396, 8.791, 16.675], [2.68, 0.043, 7.485], [1.785, 3.06, 7.784], [7.221, 2.867, 6.169], [3.335, 6.763, 15.448], [8.465, 9.537, 11.726], [1.906, 1.447, 7.717], [6.01, 9.245, 11.438], [4.734, 7.307, 14.884], [5.672, 4.278, 8.872], [8.831, 5.848, 16.154], [4.608, 8.145, 13.466], [3.459, 10.0, 8.831], [4.876, 2.48, 17.132], [0.466, 3.497, 6.858], [2.461, 7.602, 8.81], [6.416, 2.666, 17.748], [6.526, 1.433, 5.767], [5.779, 9.541, 17.037], [8.234, 2.994, 7.521], [7.204, 10.108, 10.828], [9.153, 5.465, 6.791], [4.573, 9.079, 12.152], [8.351, 2.31, 10.948], [6.089, 9.77, 7.001], [7.14, 1.188, 11.099], [3.67, 1.301, 16.7], [8.081, 5.749, 9.109], [8.742, 9.137, 13.324], [1.783, 4.53, 13.222], [5.876, 3.805, 6.382], [7.413, 3.061, 16.569], [0.988, 6.19, 11.187], [6.191, 5.896, 10.908], [2.83, 3.489, 12.435], [10.291, 7.312, 8.104], [7.688, 7.738, 7.579], [4.943, 3.433, 7.692], [6.748, 0.108, 16.234], [8.811, 6.591, 7.912], [9.366, 3.856, 6.638], [3.839, 0.305, 6.337], [3.675, 8.354, 10.972], [5.399, 0.698, 6.734], [1.982, 2.113, 12.136], [9.744, 5.171, 12.851], [7.491, 4.203, 13.802], [0.518, 8.528, 15.75], [0.768, 5.718, 12.703], [9.048, 3.787, 13.505], [5.242, 8.067, 8.791], [7.55, 3.664, 10.576], [8.525, 10.359, 14.392], [3.756, 8.474, 9.363], [8.5, 3.417, 5.249], [6.584, 8.789, 8.169], [9.248, 0.754, 16.922], [1.112, 6.905, 13.779], [1.533, 9.385, 7.188], [3.312, 3.668, 7.482], [7.314, 9.8, 9.218], [2.313, 1.757, 15.725], [0.505, 9.265, 9.581], [5.182, 1.82, 7.924], [0.986, 8.513, 14.216], [9.542, 1.798, 10.057], [8.36, 10.259, 16.029], [1.046, 8.33, 8.367], [10.371, 8.985, 13.1], [8.333, 9.654, 23.217], [4.835, 0.589, 24.744], [2.964, 9.313, 19.216], [9.768, 7.348, 16.938], [1.126, 6.811, 20.493], [2.973, 0.944, 13.823], [10.312, 9.462, 18.988], [4.901, 4.043, 21.118], [10.159, 2.886, 20.628], [10.08, 5.521, 22.935], [1.328, 4.402, 23.221], [3.083, 0.266, 22.932], [3.081, 5.513, 22.926], [8.172, 4.095, 21.131], [10.083, 0.271, 22.924], [6.669, 6.602, 19.062], [1.337, 5.262, 18.902], [6.583, 6.989, 24.317], [1.331, 0.588, 24.745], [6.556, 3.833, 18.936], [1.436, 0.136, 19.517], [1.328, 3.03, 24.695], [0.722, 3.885, 17.219], [6.847, 1.396, 18.698], [4.828, 3.031, 24.699], [6.506, 2.633, 20.675], [3.08, 2.987, 22.739], [6.226, 9.236, 18.587], [8.655, 0.34, 19.118], [8.33, 5.841, 24.751], [4.394, 10.388, 17.36], [1.551, 1.616, 20.836], [1.318, 4.141, 21.062], [1.254, 9.343, 21.135], [10.081, 8.244, 22.738], [6.582, 8.242, 22.734], [6.442, 8.044, 20.542], [10.082, 6.991, 24.323], [4.832, 5.84, 24.74], [2.929, 4.019, 19.007], [10.083, 2.995, 22.737], [4.724, 1.66, 20.308], [3.083, 6.986, 24.314], [3.082, 8.239, 22.73], [10.084, 1.738, 24.319], [6.584, 0.27, 22.927], [6.583, 1.736, 24.322], [3.138, 2.927, 20.643], [8.278, 9.455, 20.686], [8.333, 0.588, 24.745], [1.332, 9.653, 23.216], [3.082, 1.736, 24.323], [10.029, 8.069, 20.583], [4.965, 9.434, 21.088], [8.332, 8.283, 24.69], [2.995, 7.819, 20.593], [4.831, 8.281, 24.688], [8.334, 3.03, 24.692], [4.832, 4.398, 23.22], [6.583, 5.517, 22.929], [8.332, 4.405, 23.222], [2.498, 1.214, 18.049], [3.015, 6.654, 18.88], [8.301, 6.905, 21.095], [1.334, 8.281, 24.689], [4.833, 9.652, 23.216], [4.783, 6.925, 20.849], [8.201, 5.541, 19.671], [1.334, 5.84, 24.746], [8.407, 1.639, 20.672], [6.577, 2.991, 22.741], [9.5, 6.938, 18.878], [2.152, 9.61, 14.086], [1.072, 6.436, 17.232], [8.12, 7.762, 13.734], [2.213, 5.203, 10.037], [5.303, 8.29, 16.121], [6.22, 2.24, 14.775], [0.818, 1.962, 17.086], [9.885, 4.365, 19.282], [0.842, 1.986, 10.469], [10.334, 1.54, 19.026], [9.001, 2.562, 12.442], [7.652, 6.11, 14.596], [10.015, 7.983, 10.919], [3.984, 3.008, 13.476], [5.479, 4.915, 12.636], [4.1, 0.074, 12.46], [2.688, 8.071, 17.151], [4.439, 0.91, 15.164], [9.278, 3.952, 16.51], [9.915, 3.407, 14.783], [4.794, 5.397, 19.189], [4.702, 10.417, 19.419], [5.73, 6.099, 14.577], [1.8, 4.968, 15.57]]}, "structure_after_r2SCAN": {"cell_angstrom": [10.5, 10.5, 30.0], "elements": "O O Si O Si Si Si O O O O Si O O O O O O O Si O Si O Si O Si Si O O Si O Si O O O O O Si O O Si O Si Si O O Si O O O O Si Si O O O Si O Si O O O O O O O O Si O Si Si O Hf O O Hf O Hf O O Hf O Hf O O O O O Hf Hf O O Hf O O O O Hf O O Hf O O O O O O O Hf Hf O O O O Hf O Hf O Hf Hf O O Hf Hf Hf O O Hf O O Hf O Hf O O O O Hf O Hf O O O O O O O Mg O Ca Mg O Mg O O Mg Ca O Ca O Ca O Mg O Ca Mg O Ca", "tags": "011100011011011010010101011011011011110001000101111110110001100010011101221111111222212112211211212112111122122121222221122211212222211122112121111111111111111111111111", "positions_angstrom": [[1.367, 3.552, 9.28], [3.271, 4.583, 11.339], [6.823, 4.971, 9.85], [7.939, 8.813, 16.335], [2.68, 0.043, 7.485], [1.785, 3.06, 7.784], [7.221, 2.867, 6.169], [3.049, 6.831, 15.43], [8.301, 9.509, 11.626], [1.906, 1.447, 7.717], [5.815, 9.454, 11.456], [4.435, 7.462, 14.907], [5.672, 4.278, 8.872], [8.355, 5.927, 16.238], [4.356, 8.341, 13.497], [3.459, 10.0, 8.831], [4.196, 2.669, 17.065], [0.466, 3.497, 6.858], [2.461, 7.602, 8.81], [5.733, 2.842, 17.682], [6.526, 1.433, 5.767], [5.336, 9.777, 17.034], [8.234, 2.994, 7.521], [7.079, 10.177, 10.787], [9.153, 5.465, 6.791], [4.373, 9.205, 12.14], [8.278, 2.367, 11.025], [6.089, 9.77, 7.001], [7.058, 1.254, 11.06], [3.092, 1.427, 16.585], [8.081, 5.749, 9.109], [8.402, 9.194, 13.25], [1.7, 4.736, 13.412], [5.876, 3.805, 6.382], [6.794, 3.208, 16.558], [0.69, 6.07, 11.24], [6.131, 5.962, 10.852], [2.716, 3.709, 12.553], [10.291, 7.312, 8.104], [7.688, 7.738, 7.579], [4.943, 3.433, 7.692], [6.389, 0.302, 16.292], [8.811, 6.591, 7.912], [9.366, 3.856, 6.638], [3.839, 0.305, 6.337], [3.6, 8.35, 10.964], [5.399, 0.698, 6.734], [1.817, 2.364, 12.212], [9.63, 5.126, 13.186], [7.242, 4.274, 13.819], [0.173, 8.586, 15.796], [0.563, 5.781, 12.82], [8.791, 3.768, 13.676], [5.242, 8.067, 8.791], [7.532, 3.734, 10.619], [7.763, 10.375, 14.172], [3.756, 8.474, 9.363], [8.5, 3.417, 5.249], [6.584, 8.789, 8.169], [9.058, 0.781, 16.413], [0.798, 7.214, 13.572], [1.533, 9.385, 7.188], [3.312, 3.668, 7.482], [7.314, 9.8, 9.218], [1.964, 2.174, 15.448], [0.505, 9.265, 9.581], [5.182, 1.82, 7.924], [0.632, 8.705, 14.274], [9.502, 1.851, 10.181], [7.937, 10.337, 15.831], [1.046, 8.33, 8.367], [10.046, 9.391, 13.264], [7.502, 9.712, 23.106], [4.004, 0.648, 24.633], [2.165, 9.391, 19.052], [9.282, 7.459, 16.96], [0.422, 6.872, 20.535], [2.64, 1.026, 13.742], [9.362, 9.366, 18.846], [4.093, 4.126, 21.029], [9.238, 2.894, 20.464], [9.25, 5.58, 22.825], [0.498, 4.461, 23.11], [2.252, 0.324, 22.822], [2.251, 5.572, 22.815], [7.41, 4.17, 20.999], [9.252, 0.33, 22.814], [5.906, 6.738, 18.942], [0.607, 5.273, 18.829], [5.752, 7.048, 24.207], [0.5, 0.646, 24.635], [5.787, 4.008, 18.862], [0.531, 0.167, 19.18], [0.498, 3.089, 24.584], [0.241, 3.881, 17.266], [6.114, 1.593, 18.668], [3.997, 3.09, 24.588], [5.683, 2.744, 20.584], [2.25, 3.046, 22.628], [5.871, 9.468, 18.58], [7.643, 0.262, 19.277], [7.499, 5.9, 24.641], [3.948, 10.597, 17.389], [0.843, 1.629, 20.451], [0.415, 4.152, 20.858], [0.411, 9.467, 20.951], [9.251, 8.303, 22.628], [5.751, 8.301, 22.624], [5.676, 8.064, 20.502], [9.252, 7.05, 24.212], [4.002, 5.899, 24.63], [2.251, 4.107, 18.926], [9.252, 3.054, 22.627], [3.92, 1.743, 20.212], [2.252, 7.045, 24.203], [2.252, 8.298, 22.619], [9.253, 1.797, 24.208], [5.753, 0.329, 22.816], [5.752, 1.795, 24.212], [2.337, 2.988, 20.54], [7.491, 9.483, 20.824], [7.503, 0.647, 24.634], [0.501, 9.712, 23.106], [2.252, 1.795, 24.212], [9.3, 8.056, 20.519], [4.147, 9.475, 20.948], [7.501, 8.342, 24.58], [2.226, 7.931, 20.497], [4.001, 8.34, 24.577], [7.504, 3.088, 24.582], [4.001, 4.457, 23.109], [5.752, 5.576, 22.818], [7.502, 4.464, 23.112], [1.707, 1.105, 17.595], [2.256, 6.718, 18.85], [7.518, 6.937, 20.948], [0.504, 8.34, 24.578], [4.003, 9.711, 23.106], [4.012, 6.99, 20.794], [7.417, 5.586, 19.494], [0.504, 5.899, 24.636], [7.467, 1.64, 20.767], [5.746, 3.05, 22.631], [8.959, 6.781, 18.845], [1.85, 9.752, 14.203], [0.534, 6.431, 17.105], [8.054, 7.694, 13.538], [2.019, 5.277, 10.068], [4.888, 8.499, 16.145], [5.851, 2.327, 14.687], [0.146, 2.08, 16.358], [8.896, 4.194, 18.936], [0.792, 2.129, 10.516], [9.296, 1.414, 19.051], [8.824, 2.59, 12.559], [7.403, 6.204, 14.577], [10.107, 8.148, 11.119], [3.937, 3.193, 13.477], [5.32, 5.119, 12.607], [3.738, 0.159, 12.352], [2.163, 8.103, 17.056], [3.986, 0.937, 15.161], [8.739, 4.04, 16.763], [9.452, 3.26, 15.041], [4.04, 5.498, 19.149], [3.848, 10.514, 19.367], [5.492, 6.315, 14.571], [1.701, 4.798, 15.797]]}, "run_times": ["melt and quench of 2 cells with the learned potential PET-MAD, 64 runs (168 atoms): 3,122 to 6,261 s each on 4 vCPUs (AMD EPYC, Intel Xeon).", "r²SCAN relaxation, 127 runs (168 atoms): 114 to 1,164 s each on 16 vCPUs (AMD EPYC, Intel Xeon).", "HSE06 single point, 4 runs (168 atoms): 612 to 856 s each on 16 vCPUs (AMD EPYC, Intel Xeon)."]}